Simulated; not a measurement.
{"material": "amorphous Hf₈₃Zr₁₇ oxide", "family": "amorphous high-κ oxides", "design": {"base": "Hf", "second": "Zr", "second_percent": 17, "third": null, "third_percent": 0, "fourth": null, "fourth_percent": 0, "nitrogen": 0}, "nominal_atomic_percent": {"Hf": 27.67, "O": 66.67, "Zr": 5.67}, "method": "One cell of this glass, which learned potentials quenched from the melt and DFT then relaxed. One cell's values scatter about the glass's. Springs kept the hot anions from pairing. So fast a quench leaves more disorder than a real glass has, and the composition may really crystallise or unmix. VASP then calculated the cells in r²SCAN+rVV10 at one k-point, without spin. A cell counts as relaxed if no force is over 0.15 eV/Å. A learned potential proposes how the ions follow a strain or a field, and directions in which it slides are pinned. That can leave one cell's modulus a fifth too high. The moduli are Voigt's averages, an upper bound. Neighbours are counted within 1.32 times the cation's usual distance to its three nearest anions, and their means are over the cations. The mean bond length averages each kind of bond's median. The formation energy is from the elements' crystals and molecules, whose runs had their own cutoff and k-meshes, with no correction. The electrons' responses are plain r²SCAN's. The spectrum is of independent electrons on a finer mesh, with the empty bands raised by HSE06's shift. Tauc's line is fitted where α is 30,000 to 200,000 per cm, and no gap is given where it ends well below the cells' lowest transitions. The index is at 633 nm, from ε∞ in a finite field, with that spectrum's dispersion.", "check_against_measurements": {"summary": "Against measurements on dense films and bulk glasses of oxides and oxynitrides, this method's mean error, and its root-mean-square error in a change, were: density 1% low and 5% (45 cases); Young's modulus 18% low and 21% (29 cases); index 1% high and 3% (34 cases); dielectric constant κ 3% low and 37% (76 cases); Tauc gap 13% low and 23% (31 cases, and 1 with no value). Over amorphous materials of all sorts, they were 1% high and 2% for 50 bond lengths, and 1% high and 13% for 53 coordination numbers. No formation energy or thermal conductivity was compared.", "properties": {"density": {"bar": "met", "least_change_taken_as_resolved": "12%"}, "Young's modulus": {"bar": "missed, with an error in a change of 21% (23% among films), against a bar of 11% and 64% for predicting no change", "least_change_taken_as_resolved": "26%"}, "refractive index": {"bar": "missed, with an error in a change of 4.1% among films, against a bar of 3.5% and 19% for predicting no change", "least_change_taken_as_resolved": "7%"}, "dielectric constant κ": {"bar": "missed, with an error in a change of 37% (45% among films), against a bar of 15% and 90% for predicting no change", "least_change_taken_as_resolved": "57%"}, "Tauc gap": {"bar": "missed, with an error in a change of 23%, against a bar of 9% and 39% for predicting no change", "least_change_taken_as_resolved": "26%"}, "mean bond length": {"bar": "missed, with an error in a change of 2.7% among films, against a bar of 2% and 22% for predicting no change", "least_change_taken_as_resolved": "4%"}, "mean coordination number": {"bar": "missed, with an error in a change of 13% (15% among films), against a bar of 10% and 69% for predicting no change", "least_change_taken_as_resolved": "17%"}}}, "atoms_in_the_cell": {"Hf": 28, "O": 66, "Zr": 5}, "density_g_per_cm3": 9.262, "youngs_modulus_gpa": 150.739, "mean_coordination": 6.818, "mean_bond_length_angstrom": 2.129, "formation_energy_ev_per_atom": -3.737, "bulk_modulus_gpa": 127.62, "shear_modulus_gpa": 57.837, "failures": [], "structure_from_the_learned_potential": {"cubic_cell_side_angstrom": 10.571, "positions_angstrom": {"Hf": [[10.084, 0.12, 5.212], [4.717, 1.664, 3.382], [1.267, 2.428, 3.602], [3.505, 5.676, 3.652], [7.929, 9.663, 8.636], [2.824, 0.101, 5.718], [7.954, 9.437, 2.241], [1.479, 8.165, 10.203], [4.766, 8.831, 3.62], [0.988, 0.506, 8.391], [6.423, 4.244, 5.333], [4.534, 8.868, 8.948], [4.92, 7.042, 0.992], [2.848, 0.319, 0.765], [0.532, 5.444, 5.367], [3.029, 3.436, 6.444], [6.717, 0.015, 5.638], [10.432, 8.102, 7.325], [8.149, 5.746, 2.949], [8.568, 2.237, 8.111], [0.825, 4.851, 9.029], [5.793, 0.978, 0.174], [3.142, 7.467, 6.261], [9.898, 1.803, 0.482], [8.612, 5.46, 7.784], [8.137, 6.895, 10.56], [5.327, 5.401, 8.416], [7.399, 7.622, 5.98]], "O": [[7.007, 6.115, 4.557], [4.253, 5.29, 1.812], [6.751, 8.802, 4.44], [9.251, 6.652, 6.135], [6.808, 2.416, 9.6], [1.156, 1.261, 10.305], [9.854, 1.975, 4.25], [6.57, 0.533, 2.146], [6.701, 5.952, 6.954], [4.184, 6.92, 7.886], [3.309, 1.99, 4.826], [10.248, 9.025, 3.944], [1.508, 9.502, 1.359], [8.21, 0.127, 4.251], [9.68, 6.006, 9.477], [9.122, 5.184, 1.195], [6.126, 10.268, 9.194], [1.133, 7.287, 6.037], [3.564, 7.578, 2.517], [1.477, 6.429, 3.607], [1.713, 4.587, 0.276], [7.516, 3.876, 3.552], [8.075, 8.959, 0.109], [3.984, 1.822, 10.384], [2.734, 5.406, 5.711], [6.006, 8.39, 2.053], [4.719, 4.13, 4.284], [1.335, 0.493, 4.317], [4.547, 7.105, 4.876], [6.409, 1.962, 4.681], [0.766, 7.103, 1.219], [0.005, 9.242, 9.015], [9.255, 0.402, 1.834], [8.897, 9.314, 6.482], [2.431, 4.063, 8.194], [8.14, 2.637, 1.235], [3.404, 7.578, 10.294], [2.825, 1.982, 2.115], [9.92, 5.168, 3.743], [7.934, 3.708, 6.834], [4.816, 10.532, 4.975], [8.621, 7.55, 2.136], [2.452, 1.432, 7.249], [3.948, 10.494, 2.649], [1.267, 6.916, 8.602], [3.63, 9.287, 7.096], [6.733, 5.885, 1.293], [4.529, 9.881, 0.272], [7.448, 0.815, 7.278], [4.851, 4.482, 10.122], [1.232, 3.504, 5.303], [2.216, 4.216, 2.86], [5.946, 7.359, 9.768], [7.273, 5.141, 9.362], [4.982, 3.968, 6.964], [5.419, 2.786, 1.681], [6.365, 8.985, 7.076], [8.986, 0.708, 9.484], [10.124, 1.331, 7.108], [0.17, 2.958, 1.947], [10.463, 4.773, 7.207], [9.886, 3.251, 9.398], [2.74, 8.873, 4.603], [8.357, 7.634, 8.312], [2.518, 9.837, 9.369], [0.966, 9.804, 6.631]], "Zr": [[3.442, 3.621, 0.899], [1.313, 8.426, 3.08], [6.811, 3.918, 0.453], [8.124, 1.952, 3.181], [0.526, 5.199, 1.932]]}}, "structure_relaxed_by_dft": {"cubic_cell_side_angstrom": 10.529, "positions_angstrom": {"Hf": [[10.023, 0.161, 5.239], [4.725, 1.692, 3.379], [1.269, 2.409, 3.593], [3.465, 5.665, 3.625], [7.908, 9.625, 8.633], [2.799, 0.089, 5.692], [8.027, 9.384, 2.4], [1.475, 8.128, 10.154], [4.756, 8.806, 3.607], [0.966, 0.505, 8.372], [6.389, 4.197, 5.314], [4.545, 8.842, 8.89], [4.899, 7.058, 0.991], [2.882, 0.3, 0.76], [0.494, 5.437, 5.325], [3.023, 3.413, 6.392], [6.676, 0.02, 5.65], [10.389, 8.06, 7.295], [8.061, 5.743, 2.921], [8.486, 2.252, 8.107], [0.874, 4.86, 8.96], [5.847, 0.959, 0.22], [3.103, 7.425, 6.258], [9.88, 1.777, 0.48], [8.596, 5.43, 7.777], [8.091, 6.914, 10.51], [5.303, 5.356, 8.386], [7.354, 7.576, 5.987]], "O": [[6.977, 6.078, 4.555], [4.211, 5.286, 1.791], [6.769, 8.782, 4.437], [9.209, 6.605, 6.113], [6.816, 2.41, 9.526], [1.19, 1.282, 10.263], [9.82, 2.0, 4.28], [6.579, 0.509, 2.237], [6.678, 5.9, 6.944], [4.199, 6.897, 7.852], [3.257, 1.967, 4.789], [10.045, 9.002, 3.803], [1.512, 9.458, 1.349], [8.175, 0.177, 4.284], [9.7, 6.057, 9.44], [8.981, 5.068, 1.154], [6.102, 10.264, 9.145], [1.086, 7.292, 5.94], [3.538, 7.575, 2.504], [1.449, 6.403, 3.571], [1.674, 4.527, 0.269], [7.421, 3.864, 3.436], [8.027, 8.969, 0.113], [4.037, 1.779, 10.366], [2.699, 5.399, 5.688], [6.03, 8.322, 2.104], [4.657, 4.085, 4.264], [1.294, 0.448, 4.283], [4.528, 7.086, 4.868], [6.377, 1.999, 4.72], [0.747, 7.062, 1.193], [0.008, 9.185, 8.996], [9.274, 0.398, 1.858], [8.848, 9.262, 6.452], [2.508, 4.089, 8.169], [8.048, 2.486, 1.164], [3.39, 7.54, 10.23], [2.784, 1.97, 2.091], [9.836, 5.164, 3.707], [7.926, 3.692, 6.77], [4.79, 10.492, 4.967], [8.619, 7.492, 2.053], [2.425, 1.44, 7.215], [3.952, 10.479, 2.634], [1.346, 6.907, 8.484], [3.597, 9.257, 7.067], [6.671, 5.883, 1.284], [4.57, 9.785, 0.305], [7.43, 0.798, 7.271], [4.862, 4.433, 10.091], [1.228, 3.501, 5.279], [2.179, 4.199, 2.84], [5.949, 7.34, 9.731], [7.258, 5.124, 9.329], [4.98, 3.931, 6.916], [5.407, 2.762, 1.681], [6.305, 8.943, 7.067], [9.024, 0.7, 9.43], [10.074, 1.32, 7.073], [0.1, 2.946, 1.974], [10.447, 4.755, 7.177], [9.838, 3.276, 9.342], [2.708, 8.824, 4.585], [8.302, 7.593, 8.261], [2.525, 9.808, 9.339], [0.955, 9.762, 6.611]], "Zr": [[3.437, 3.602, 0.877], [1.26, 8.409, 3.069], [6.841, 3.926, 0.476], [8.121, 1.961, 3.162], [0.48, 5.155, 1.904]]}}, "run_times": ["melt and quench on the learned potential PET-MAD-S 1.6 (with VASP's single points, to correct its pressure), 6 runs (99 to 102 atoms): 6,706 to 9,769 s each on 4 vCPUs (AMD EPYC, Intel Xeon).", "r²SCAN+rVV10 relaxation in VASP, 6 runs (99 to 102 atoms): 361 to 1,533 s each on 16 vCPUs (AMD EPYC, Intel Xeon).", "r²SCAN response to a field in VASP, 4 runs (99 to 102 atoms): 930 to 2,171 s each on 16 vCPUs (AMD EPYC, Intel Xeon).", "r²SCAN+rVV10 force constants in VASP, 4 runs (99 to 102 atoms): 468 to 3,378 s each on 16 vCPUs (AMD EPYC).", "r²SCAN+rVV10 elastic constants in VASP, 6 runs (99 to 102 atoms): 842 to 2,136 s each on 16 vCPUs (AMD EPYC, Intel Xeon).", "HSE06 levels in VASP, 4 runs (99 to 102 atoms): 185 to 422 s each on 16 vCPUs (AMD EPYC, Intel Xeon).", "r²SCAN optical spectrum in VASP, 4 runs (99 to 102 atoms): 508 to 1,125 s each on 16 vCPUs (AMD EPYC, Intel Xeon)."]}